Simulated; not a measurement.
{"formula": "Ba2NiAgN", "space_group": "P4/mmm", "property": "electric field gradients and quadrupole couplings", "method": {"name": "r²SCAN", "program": "our DFT code", "known_error": "In our tests on 74 crystals, 83 quadrupole couplings of various elements lay typically 10% from the measured ones, and within 25% four times in five, though small ones can be far off."}, "notes": ["The gradients are for atoms at rest. Vzz is the tensor's principal value of largest size. A coupling is the size of eQVzz/h, for the isotope's tabulated quadrupole moment Q (Stone, IAEA, INDC(NDS)-0833, 2021).", "The gradient at Ni is less sure than the known error says. In our repeats of gradients over 0.3 × 10²¹ V/m² that passed our other checks, our DFT code's and VASP's sizes differed by over a quarter at 17 of 48 sites of Ni and 12 of 44 of Ir, against 4% of all others."], "caution": "Some of these results are doubtful; see the notes after them.", "structure": {"cell": {"a": 5.8, "c": 3.564}, "sites": [["Ba", "2e", 0, 0.5, 0.5], ["Ni", "1a", 0, 0, 0], ["Ag", "1c", 0.5, 0.5, 0], ["N", "1b", 0, 0, 0.5]], "relaxed_in": "r²SCAN", "starting_structure": "a calculated one from the Alexandria database"}, "values": {"sites": {"Ba": {"Vzz_1e21_V_per_m2": -24.3, "asymmetry": 0.62, "isotope": "137Ba", "quadrupole_coupling_size_MHz": 139, "highest_NQR_line_MHz": 73.7}, "Ni": {"Vzz_1e21_V_per_m2": -2.17, "asymmetry": 0.0, "isotope": "61Ni", "quadrupole_coupling_size_MHz": 8.5, "highest_NQR_line_MHz": 4.25}, "Ag": {"Vzz_1e21_V_per_m2": -5.25, "asymmetry": 0.0}, "N": {"Vzz_1e21_V_per_m2": -2.45, "asymmetry": 0.0, "Vzz_axis": "along c (towards a neighbouring Ni)", "isotope": "14N", "quadrupole_coupling_size_MHz": 1.21, "highest_NQR_line_MHz": 0.907}}}, "ground_state": {"method": "r²SCAN", "program": "our DFT code", "energy_above_hull_meV_per_atom": 42, "magnetic_order": "none"}, "notes_on_the_results": {"notes": ["By Löwdin's projections, N's p orbital along the axis of Vzz holds 1.47 electrons, and the two across it 1.39 each on average. These counts move charge from anions to cations, so they compare only between sites with like neighbours, and to about 0.03 electron. In our tests an imbalance of under 0.2 electron followed the gradient poorly.", "At Ba, Ni and Ag, a coarser mesh of k-points may change the gradient by up to a quarter, or by 0.04 × 10²¹ V/m² where it is small."]}, "run_times": {"this_property": ["Our DFT code, r²SCAN single point with electric field gradients, 2 runs (5 atoms): 21 s (1,536 k-points) and 38 s (3,136 k-points) on 4 vCPUs (AMD EPYC).", "Our DFT code, r²SCAN single point (5 atoms, 720 k-points): 16 s on 4 vCPUs (AMD EPYC).", "Together these used 5.0 vCPU-minutes."]}}